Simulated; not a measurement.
{"formula": "AmZnSbO", "space_group": "P4/nmm", "property": "magnetic ground state among collinear orders", "method": {"name": "r²SCAN", "program": "dft", "known_error": "On compounds of Ce, Yb and the actinides in our tests, it told rightly whether a magnet has a net moment or is an antiferromagnet in 29 of 41, and gave moments to 30 of 43 that have no magnetic order."}, "notes": ["The moments are spins alone, and a site's is that within a sphere whose radius is about 0.4 of its atom's shortest bond.", "The values with spin–orbit coupling rest on a further run, with no atom moved and the spins started along c. All the others leave it out.", "The polarisation is averaged over about 0.1 eV.", "Nearly all the compounds of Am from which the hull is built are copies of like elements' compounds, so a missing competing phase is likelier than usual.", "A partly filled 5f shell has several states in r²SCAN, and a calculation can end in one that is up to 0.1 eV per atom above the lowest, with another gap and another ranking of the magnetic orders. In our tests, r²SCAN's volumes for metals with moments on americium ran from 4 to 15% too large. In our tests against measurement, r²SCAN bound trivalent americium too weakly, by about 0.8 eV for each Am atom, and tetravalent by 0.4. So it can make americium divalent where it really isn't.", "The moments on americium are the spins alone, without the orbital moment. In trivalent americium, the usual kind, the orbital moment cancels the spin, so americium may really have no moment.", "DFT can miss strong correlation in the 5f bands of americium, so the real states at the Fermi level may be quite different.", "r²SCAN can give a metal moments that are too large, or that the real one lacks, and can choose the wrong order."], "caution": "Some of these results are doubtful; see the notes after them.", "structure": {"origin_choice": 2, "cell": {"a": 4.092, "c": 9.951}, "sites": [["Am", "2c", 0.25, 0.25, 0.3857], ["Zn", "2a", 0.75, 0.25, 0], ["Sb", "2c", 0.25, 0.25, 0.8219], ["O", "2b", 0.75, 0.25, 0.5]], "relaxed_in": "r²SCAN", "starting_structure": "a guess, made by putting other elements into another crystal's structure, with its cell estimated from like compounds, by learned potentials and a fit to DFT's volumes"}, "values": {"magnetic_order": "ferromagnetic", "kind_of_order_is_decided_in_this_method": true, "net_moment_μB_per_formula_unit": 6.15, "magnetisation_T": 0.86, "site_moments_μB": {"Am": 5.59, "Sb": -0.05, "O": -0.08}, "spin_polarisation_at_fermi_level_percent": 76, "with_spin_orbit": {"sizes_of_spin_moments_μB": {"Am": 5.4}, "net_spin_moment_μB_per_formula_unit": 6.08}, "without_it_on_the_same_k_points": {"sizes_of_spin_moments_μB": {"Am": 5.6}, "net_spin_moment_μB_per_formula_unit": 6.27}, "list_of_orders": [{"order": "parallel spins", "energy_meV_per_magnetic_atom": 0}, {"order": "spins opposed in none of the Am–Am pairs at 3.68 Å and all at 8.20 Å", "energy_meV_per_magnetic_atom": 2.8}, {"order": "spins opposed in 1/4 of the Am–Am pairs at 3.68 Å and 3/4 at 8.20 Å", "energy_meV_per_magnetic_atom": 15.3}, {"order": "spins opposed in all of the Am–Am pairs at 3.68 Å and none at 8.20 Å", "energy_meV_per_magnetic_atom": 27}]}, "ground_state": {"method": "r²SCAN", "program": "dft", "energy_above_hull_meV_per_atom": 0}, "notes_on_the_results": {"notes": ["By their coarse meshes of k-points, the list's energies can be several meV off.", "This is the lowest state found from eight collinear starts. The list's distances and energies, per Am, are from rougher runs with fewer k-points, on the structure relaxed from parallel spins. With the full k-points, and relaxed only where that promised a gain, the best other state lies 6.3 meV per Am higher. The list leaves out further states, from +33 up.", "Spin–orbit coupling takes the ground state's density of states at the Fermi level from 0.60 to 0.85 per eV per atom. So large a change may come from a sharp peak, and is then unreliable."]}}